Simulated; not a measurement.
{"formula": "In2Ta3Cl9", "space_group": "C2/m", "property": "infrared spectrum", "method": {"name": "r²SCAN+rVV10, from the harmonic vibrations at Γ and the Born charges, with the response to a field in r²SCAN", "program": "dft", "known_error": "In our tests of r²SCAN on 200 measured infrared and Raman lines of 41 crystals, half of the frequencies were within 1.6% and nine in ten within 7%, soft ones worst, but no intensity was compared with a measurement."}, "notes": ["By symmetry, the optical modes are 22Ag + 20Bg, seen in Raman spectra alone; and 18Au + 21Bu, seen in infrared spectra alone.", "Only a few kinds of bond are examined in naming a mode's motion, so it may also stretch others.", "The lines are at their harmonic, transverse frequencies. Stability away from Γ wasn't calculated. Intensities are areas, averaged over directions and for a mole of the formula as it's written. A relative one has the largest as 100, and is null where symmetry forbids the line. Brackets give the direction of the field that is absorbed. Only the main shares of the kinetic energy are given.", "The values leave out spin–orbit coupling.", "The remaining notes are on the crystal's structure and ground state.", "The gap of a halide in r²SCAN+rVV10 is typically 25 to 35% too narrow, by our tests.", "With spin–orbit coupling a gap in r²SCAN+rVV10 is usually too narrow, so it needn't be nearer the real one than the gap without."], "structure": {"cell": {"a": 11.067, "b": 14.834, "c": 9.483, "beta": 117.2}, "sites": [["In", "8j", 0.1007, 0.1477, 0.34], ["Ta", "4i", 0.3992, 0, 0.1345], ["Ta", "8j", 0.1274, 0.4035, 0.1417], ["Cl", "4g", 0, 0.2686, 0], ["Cl", "4i", 0.1908, 0, 0.6609], ["Cl", "4i", 0.2698, 0, 0.3022], ["Cl", "8j", 0.033, 0.3838, 0.3294], ["Cl", "8j", 0.2096, 0.2218, 0.6745], ["Cl", "8j", 0.2288, 0.1163, 0.9908]], "relaxed_in": "r²SCAN+rVV10", "starting_structure": "a calculated one from the Materials Project"}, "values": {"infrared_active_lines": 39, "strongest_line_cm-1": 214, "its_intensity_km_per_mol": 231, "total_intensity_km_per_mol": 1918, "highest_polar_longitudinal_frequency_cm-1": 330, "lines": [{"frequency_cm-1": 29, "symmetry": "Bg", "relative_intensity": null, "raman_active": true, "kinetic_energy": "In 87%"}, {"frequency_cm-1": 39, "symmetry": "Ag", "relative_intensity": null, "raman_active": true, "kinetic_energy": "In 49%, Cl 32%, Ta 18%"}, {"frequency_cm-1": 41, "symmetry": "Au (∥ b)", "relative_intensity": 18, "raman_active": false, "kinetic_energy": "In 83%"}, {"frequency_cm-1": 43, "symmetry": "Bg", "relative_intensity": null, "raman_active": true, "kinetic_energy": "In 70%, Cl 20%"}, {"frequency_cm-1": 47, "symmetry": "Au (∥ b)", "relative_intensity": 3, "raman_active": false, "kinetic_energy": "In 95%"}, {"frequency_cm-1": 48, "symmetry": "Bg", "relative_intensity": null, "raman_active": true, "kinetic_energy": "In 40%, Cl 35%, Ta 25%", "motion": "turns Ta₆Cl₁₈ groups"}, {"frequency_cm-1": 51, "symmetry": "Bu (⊥ b)", "relative_intensity": 8, "raman_active": false, "kinetic_energy": "In 84%"}, {"frequency_cm-1": 52, "symmetry": "Ag", "relative_intensity": null, "raman_active": true, "kinetic_energy": "In 96%"}, {"frequency_cm-1": 56, "symmetry": "Bu (⊥ b)", "relative_intensity": 24, "raman_active": false, "kinetic_energy": "In 74%, Ta 17%"}, {"frequency_cm-1": 59, "symmetry": "Bg", "relative_intensity": null, "raman_active": true, "kinetic_energy": "Cl 46%, Ta 32%, In 22%", "motion": "turns Ta₆Cl₁₈ groups"}, {"frequency_cm-1": 60, "symmetry": "Au (∥ b)", "relative_intensity": 10, "raman_active": false, "kinetic_energy": "In 85%"}, {"frequency_cm-1": 60, "symmetry": "Ag", "relative_intensity": null, "raman_active": true, "kinetic_energy": "In 63%, Cl 21%, Ta 16%"}, {"frequency_cm-1": 61, "symmetry": "Bu (⊥ b)", "relative_intensity": 20, "raman_active": false, "kinetic_energy": "In 85%"}, {"frequency_cm-1": 69, "symmetry": "Bg", "relative_intensity": null, "raman_active": true, "kinetic_energy": "In 72%, Cl 16%"}, {"frequency_cm-1": 70, "symmetry": "Ag", "relative_intensity": null, "raman_active": true, "kinetic_energy": "In 78%"}, {"frequency_cm-1": 106, "symmetry": "Bu (⊥ b)", "relative_intensity": 9, "raman_active": false, "kinetic_energy": "Cl 82%", "motion": "bends Ta₆Cl₁₈ groups"}, {"frequency_cm-1": 110, "symmetry": "Ag", "relative_intensity": null, "raman_active": true, "kinetic_energy": "Cl 93%", "motion": "bends Ta₆Cl₁₈ groups"}, {"frequency_cm-1": 112, "symmetry": "Au (∥ b)", "relative_intensity": 2, "raman_active": false, "kinetic_energy": "Cl 99%", "motion": "bends Ta₆Cl₁₈ groups"}, {"frequency_cm-1": 115, "symmetry": "Bu (⊥ b)", "relative_intensity": 1, "raman_active": false, "kinetic_energy": "Cl 92%", "motion": "bends Ta₆Cl₁₈ groups"}, {"frequency_cm-1": 118, "symmetry": "Au (∥ b)", "relative_intensity": 5, "raman_active": false, "kinetic_energy": "Cl 64%, Ta 33%", "motion": "bends Ta₆Cl₁₈ groups"}, {"frequency_cm-1": 119, "symmetry": "Bg", "relative_intensity": null, "raman_active": true, "kinetic_energy": "Cl 85%", "motion": "bends Ta₆Cl₁₈ groups"}, {"frequency_cm-1": 123, "symmetry": "Bg", "relative_intensity": null, "raman_active": true, "kinetic_energy": "Cl 94%", "motion": "bends Ta₆Cl₁₈ groups"}, {"frequency_cm-1": 125, "symmetry": "Bg", "relative_intensity": null, "raman_active": true, "kinetic_energy": "Ta 73%, Cl 27%", "motion": "bends Ta₆Cl₁₈ groups"}, {"frequency_cm-1": 126, "symmetry": "Ag", "relative_intensity": null, "raman_active": true, "kinetic_energy": "Ta 51%, Cl 47%", "motion": "bends Ta₆Cl₁₈ groups"}, {"frequency_cm-1": 128, "symmetry": "Au (∥ b)", "relative_intensity": 0, "raman_active": false, "kinetic_energy": "Cl 56%, Ta 39%", "motion": "bends Ta₆Cl₁₈ groups"}, {"frequency_cm-1": 131, "symmetry": "Ag", "relative_intensity": null, "raman_active": true, "kinetic_energy": "Cl 64%, Ta 32%", "motion": "bends Ta₆Cl₁₈ groups"}, {"frequency_cm-1": 136, "symmetry": "Bu (⊥ b)", "relative_intensity": 35, "raman_active": false, "kinetic_energy": "Cl 93%", "motion": "bends Ta₆Cl₁₈ groups"}, {"frequency_cm-1": 137, "symmetry": "Au (∥ b)", "relative_intensity": 41, "raman_active": false, "kinetic_energy": "Cl 77%, Ta 21%", "motion": "bends Ta₆Cl₁₈ groups"}, {"frequency_cm-1": 139, "symmetry": "Ag", "relative_intensity": null, "raman_active": true, "kinetic_energy": "Cl 61%, Ta 35%", "motion": "bends Ta₆Cl₁₈ groups"}, {"frequency_cm-1": 139, "symmetry": "Bg", "relative_intensity": null, "raman_active": true, "kinetic_energy": "Cl 65%, Ta 32%", "motion": "bends Ta₆Cl₁₈ groups"}, {"frequency_cm-1": 141, "symmetry": "Bu (⊥ b)", "relative_intensity": 19, "raman_active": false, "kinetic_energy": "Cl 75%, Ta 23%", "motion": "bends Ta₆Cl₁₈ groups"}, {"frequency_cm-1": 144, "symmetry": "Bu (⊥ b)", "relative_intensity": 10, "raman_active": false, "kinetic_energy": "Cl 88%", "motion": "bends Ta₆Cl₁₈ groups"}, {"frequency_cm-1": 144, "symmetry": "Ag", "relative_intensity": null, "raman_active": true, "kinetic_energy": "Cl 65%, Ta 35%", "motion": "bends Ta₆Cl₁₈ groups"}, {"frequency_cm-1": 145, "symmetry": "Au (∥ b)", "relative_intensity": 0, "raman_active": false, "kinetic_energy": "Cl 90%", "motion": "bends Ta₆Cl₁₈ groups"}, {"frequency_cm-1": 148, "symmetry": "Bu (⊥ b)", "relative_intensity": 26, "raman_active": false, "kinetic_energy": "Cl 85%", "motion": "bends Ta₆Cl₁₈ groups"}, {"frequency_cm-1": 149, "symmetry": "Ag", "relative_intensity": null, "raman_active": true, "kinetic_energy": "Cl 72%, Ta 27%", "motion": "bends Ta₆Cl₁₈ groups"}, {"frequency_cm-1": 150, "symmetry": "Bg", "relative_intensity": null, "raman_active": true, "kinetic_energy": "Cl 59%, Ta 40%", "motion": "bends Ta₆Cl₁₈ groups"}, {"frequency_cm-1": 151, "symmetry": "Bu (⊥ b)", "relative_intensity": 2, "raman_active": false, "kinetic_energy": "Cl 92%", "motion": "bends Ta₆Cl₁₈ groups"}, {"frequency_cm-1": 155, "symmetry": "Ag", "relative_intensity": null, "raman_active": true, "kinetic_energy": "Cl 75%, Ta 25%", "motion": "bends Ta₆Cl₁₈ groups"}, {"frequency_cm-1": 157, "symmetry": "Bg", "relative_intensity": null, "raman_active": true, "kinetic_energy": "Cl 87%", "motion": "bends Ta₆Cl₁₈ groups"}, {"frequency_cm-1": 158, "symmetry": "Au (∥ b)", "relative_intensity": 6, "raman_active": false, "kinetic_energy": "Cl 53%, Ta 46%", "motion": "bends Ta₆Cl₁₈ groups"}, {"frequency_cm-1": 159, "symmetry": "Ag", "relative_intensity": null, "raman_active": true, "kinetic_energy": "Cl 73%, Ta 27%", "motion": "bends Ta₆Cl₁₈ groups"}, {"frequency_cm-1": 160, "symmetry": "Bu (⊥ b)", "relative_intensity": 12, "raman_active": false, "kinetic_energy": "Cl 63%, Ta 35%", "motion": "bends Ta₆Cl₁₈ groups"}, {"frequency_cm-1": 160, "symmetry": "Ag", "relative_intensity": null, "raman_active": true, "kinetic_energy": "Cl 68%, Ta 30%", "motion": "bends Ta₆Cl₁₈ groups"}, {"frequency_cm-1": 160, "symmetry": "Bg", "relative_intensity": null, "raman_active": true, "kinetic_energy": "Cl 65%, Ta 35%", "motion": "bends Ta₆Cl₁₈ groups"}, {"frequency_cm-1": 169, "symmetry": "Bg", "relative_intensity": null, "raman_active": true, "kinetic_energy": "Cl 71%, Ta 26%", "motion": "bends Ta₆Cl₁₈ groups"}, {"frequency_cm-1": 173, "symmetry": "Au (∥ b)", "relative_intensity": 18, "raman_active": false, "kinetic_energy": "Cl 66%, Ta 31%", "motion": "bends Ta₆Cl₁₈ groups"}, {"frequency_cm-1": 184, "symmetry": "Bu (⊥ b)", "relative_intensity": 9, "raman_active": false, "kinetic_energy": "Ta 55%, Cl 45%", "motion": "bends Ta₆Cl₁₈ groups"}, {"frequency_cm-1": 185, "symmetry": "Au (∥ b)", "relative_intensity": 11, "raman_active": false, "kinetic_energy": "Ta 53%, Cl 47%", "motion": "bends Ta₆Cl₁₈ groups"}, {"frequency_cm-1": 188, "symmetry": "Bu (⊥ b)", "relative_intensity": 6, "raman_active": false, "kinetic_energy": "Ta 72%, Cl 28%", "motion": "bends Ta₆Cl₁₈ groups"}, {"frequency_cm-1": 191, "symmetry": "Ag", "relative_intensity": null, "raman_active": true, "kinetic_energy": "Ta 51%, Cl 49%", "motion": "bends Ta₆Cl₁₈ groups"}, {"frequency_cm-1": 199, "symmetry": "Ag", "relative_intensity": null, "raman_active": true, "kinetic_energy": "Cl 72%, Ta 28%", "motion": "stretches Ta–Cl"}, {"frequency_cm-1": 200, "symmetry": "Bg", "relative_intensity": null, "raman_active": true, "kinetic_energy": "Cl 82%, Ta 18%", "motion": "stretches Ta–Cl"}, {"frequency_cm-1": 203, "symmetry": "Bu (⊥ b)", "relative_intensity": 61, "raman_active": false, "kinetic_energy": "Cl 58%, Ta 42%", "motion": "stretches Ta–Cl"}, {"frequency_cm-1": 204, "symmetry": "Au (∥ b)", "relative_intensity": 49, "raman_active": false, "kinetic_energy": "Cl 58%, Ta 41%", "motion": "stretches Ta–Cl"}, {"frequency_cm-1": 214, "symmetry": "Bu (⊥ b)", "relative_intensity": 100, "raman_active": false, "kinetic_energy": "Cl 80%, Ta 20%", "motion": "stretches Ta–Cl"}, {"frequency_cm-1": 228, "symmetry": "Ag", "relative_intensity": null, "raman_active": true, "kinetic_energy": "Cl 74%, Ta 26%", "motion": "stretches Ta–Cl"}, {"frequency_cm-1": 229, "symmetry": "Bg", "relative_intensity": null, "raman_active": true, "kinetic_energy": "Cl 100%", "motion": "stretches Ta–Cl antisymmetrically"}, {"frequency_cm-1": 241, "symmetry": "Au (∥ b)", "relative_intensity": 0, "raman_active": false, "kinetic_energy": "Cl 92%", "motion": "stretches Ta–Cl antisymmetrically"}, {"frequency_cm-1": 243, "symmetry": "Bu (⊥ b)", "relative_intensity": 0, "raman_active": false, "kinetic_energy": "Cl 93%", "motion": "stretches Ta–Cl antisymmetrically"}, {"frequency_cm-1": 244, "symmetry": "Au (∥ b)", "relative_intensity": 0, "raman_active": false, "kinetic_energy": "Cl 93%", "motion": "stretches Ta–Cl antisymmetrically"}, {"frequency_cm-1": 256, "symmetry": "Bg", "relative_intensity": null, "raman_active": true, "kinetic_energy": "Cl 87%", "motion": "stretches Ta–Cl antisymmetrically"}, {"frequency_cm-1": 260, "symmetry": "Ag", "relative_intensity": null, "raman_active": true, "kinetic_energy": "Cl 83%, Ta 17%", "motion": "stretches Ta–Cl antisymmetrically"}, {"frequency_cm-1": 262, "symmetry": "Bg", "relative_intensity": null, "raman_active": true, "kinetic_energy": "Cl 84%, Ta 16%", "motion": "stretches Ta–Cl antisymmetrically"}, {"frequency_cm-1": 265, "symmetry": "Au (∥ b)", "relative_intensity": 0, "raman_active": false, "kinetic_energy": "Cl 92%", "motion": "stretches Ta–Cl"}, {"frequency_cm-1": 266, "symmetry": "Bg", "relative_intensity": null, "raman_active": true, "kinetic_energy": "Cl 95%", "motion": "stretches Ta–Cl"}, {"frequency_cm-1": 269, "symmetry": "Bu (⊥ b)", "relative_intensity": 2, "raman_active": false, "kinetic_energy": "Cl 92%", "motion": "stretches Ta–Cl"}, {"frequency_cm-1": 269, "symmetry": "Ag", "relative_intensity": null, "raman_active": true, "kinetic_energy": "Cl 99%", "motion": "stretches Ta–Cl"}, {"frequency_cm-1": 271, "symmetry": "Bu (⊥ b)", "relative_intensity": 19, "raman_active": false, "kinetic_energy": "Cl 94%", "motion": "stretches Ta–Cl"}, {"frequency_cm-1": 294, "symmetry": "Bu (⊥ b)", "relative_intensity": 60, "raman_active": false, "kinetic_energy": "Cl 85%, Ta 15%", "motion": "stretches Ta–Cl"}, {"frequency_cm-1": 296, "symmetry": "Ag", "relative_intensity": null, "raman_active": true, "kinetic_energy": "Cl 95%", "motion": "stretches Ta–Cl"}, {"frequency_cm-1": 307, "symmetry": "Au (∥ b)", "relative_intensity": 80, "raman_active": false, "kinetic_energy": "Cl 85%", "motion": "stretches Ta–Cl"}, {"frequency_cm-1": 310, "symmetry": "Ag", "relative_intensity": null, "raman_active": true, "kinetic_energy": "Cl 76%, Ta 24%", "motion": "stretches Ta–Cl"}, {"frequency_cm-1": 311, "symmetry": "Bg", "relative_intensity": null, "raman_active": true, "kinetic_energy": "Cl 97%", "motion": "stretches Ta–Cl"}, {"frequency_cm-1": 314, "symmetry": "Bu (⊥ b)", "relative_intensity": 60, "raman_active": false, "kinetic_energy": "Cl 86%", "motion": "stretches Ta–Cl"}, {"frequency_cm-1": 317, "symmetry": "Au (∥ b)", "relative_intensity": 31, "raman_active": false, "kinetic_energy": "Cl 88%", "motion": "stretches Ta–Cl"}, {"frequency_cm-1": 321, "symmetry": "Bu (⊥ b)", "relative_intensity": 69, "raman_active": false, "kinetic_energy": "Cl 86%", "motion": "stretches Ta–Cl"}, {"frequency_cm-1": 321, "symmetry": "Au (∥ b)", "relative_intensity": 0, "raman_active": false, "kinetic_energy": "Cl 89%", "motion": "stretches Ta–Cl"}, {"frequency_cm-1": 328, "symmetry": "Bg", "relative_intensity": null, "raman_active": true, "kinetic_energy": "Cl 75%, Ta 25%", "motion": "stretches Ta–Cl"}, {"frequency_cm-1": 330, "symmetry": "Ag", "relative_intensity": null, "raman_active": true, "kinetic_energy": "Cl 76%, Ta 24%", "motion": "stretches Ta–Cl"}, {"frequency_cm-1": 338, "symmetry": "Ag", "relative_intensity": null, "raman_active": true, "kinetic_energy": "Cl 88%", "motion": "stretches Ta–Cl symmetrically"}]}, "ground_state": {"method": "r²SCAN+rVV10", "program": "dft", "energy_above_hull_meV_per_atom": 0, "magnetic_order": "none"}, "notes_on_the_results": {"notes": ["The Born charges, as means over directions and each element's atoms, are 2.15 for In, 1.98 for Ta and −1.14 for Cl. A line's dipole needn't follow from the mean Born charges, since their principal values run from 1.15 to 3.54 for Ta and from −3.16 to −0.16 for Cl."]}, "run_times": {"this_property": ["r²SCAN+rVV10 finite-difference Γ-point phonons with their ground state (28 atoms, 36 k-points): 14 min on 16 vCPUs (Intel Xeon).", "r²SCAN DFPT permittivity and Born charges with their ground state (28 atoms, 36 k-points, further k-points of its own for the field's response): 64 s on 16 vCPUs (Intel Xeon).", "Together these used 4.1 vCPU-hours."]}}